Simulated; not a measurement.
{"material": "amorphous SiO₂/largely crystalline HfO₂ with an oxide layer of 75% Mg and 25% Ta", "family": "dipole layers between amorphous silica and largely crystalline hafnia", "design": {"dopant": "Mg", "codopant": "Ta", "share": 25}, "added_cations_1e14_per_cm2": {"Mg": 5.44, "Ta": 1.81}, "method": "Learned potentials made this structure. NEP89 quenched the two films, and PET-MAD relaxed them, and then, with every mass set to 25 u, melted the middle of the stack at 5000 K, held it at 3200 K for 4.5 ps, cooled it to 1400 K in 9 ps and then to 100 K, and relaxed it. r²SCAN in our DFT code at 500 eV (PAW, Γ point, dipole correction) then relaxed it for up to 12 steps, towards 0.12 eV/Å. Atoms tagged 0 stayed where the potentials put them, and those tagged 2 moved as one body. The undoped stacks' and crystalline oxides' values were calculated beforehand in our DFT code, with the same PAW files. A threshold shift is the vacuum step of a blank, which is the same stack with a layer of HfO₂, less this stack's.", "check_against_measurements": {"summary": "This method missed its check against measured shifts twice. At first, against the stack with no layer, only three of La, Al, Y, Mg and Sc had the right sign, where four were asked. The blank was brought in after that, and Ti, Ta, Sr and three lanthanides were tried, the last with Y standing in for them in the melt. Differences between layers were then 0.32 V off (root mean square), where 0.25 was allowed and predicting no change gives 0.44. Against the blank, ten of the 11 shifts were too negative, and two of the three measured as positive weren't reproduced. The most negative shift was about twice the largest reported for it, and for the four new elements with negative measured shifts, differences were no better than predicting none. So the check supports a large change's direction, and not its size. Most measured doses are unknown, and two values are inferred from abstracts. The other elements, and the gap, thickness and energy, are unchecked.", "properties": {"threshold shift": {"bar": "missed, with differences between layers 0.32 V off, where 0.25 was allowed and predicting no change gives 0.44, and two of three measured positive shifts not reproduced", "least_change_taken_as_resolved": "0.75 V"}}}, "limits": "There is no silicon channel, gate metal or fixed charge, and the layer was put at the interface by hand. The potentials have no explicit long-range electrostatics. PET-MAD's energies favour large dipoles more than r²SCAN's do, so it probably exaggerates differences between layers. The slab's free faces can set its gap. The melt's height is fixed by an assumed volume for each oxide, which the added thickness mostly repeats.", "zero_of_the_shifts": "The blank only adds HfO₂ to HfO₂, which should shift nothing, yet its vacuum step lies 0.26 ± 0.05 V from that of the stack with no layer, for an unknown cause. So the zero of these shifts is unsure by about that much, and those from the blank were mostly more negative than the measured ones.", "cells": 128, "threshold_shift_V": {"mean": -0.267, "standard_error": 0.081}, "added_thickness_angstrom": {"mean": 1.932, "standard_error": 0.023}, "slab_gap_r2SCAN_plus_HSE06_opening_eV": {"mean": 4.888, "standard_error": 0.057}, "energy_per_cation_from_crystalline_oxide_eV": {"mean": 0.074, "standard_error": 0.033}, "single_cells_shifts_V": [0.79, 0.11, -0.24, -0.65, 1.02, -1.02, 0.48, -1.86, 0.23, -0.49, -0.21, -0.72, 0.39, -2.79, -0.6, 0.19, -1.62, -0.3, -0.17, 0.98, -1.4, 0.96, 0.41, 0.01, -0.06, 0.82, -0.03, 0.52, -0.47, -0.42, 0.16, -2.08, -0.32, -0.61, 0.12, -2.25, -0.5, -0.16, -1.94, 0.07, -1.54, 0.66, 1.01, 0.3, -0.15, 0.56, 0.69, 0.69, -1.83, -0.69, -0.58, 0.1, -0.69, -0.55, 0.37, 0.84, -0.09, 1.11, -0.14, 1.58, 0.73, -1.08, -0.13, -0.9, -1.62, 0.52, 0.3, -1.07, -0.13, 1.98, -0.22, 1.1, 0.2, 0.39, 1.34, -2.09, -0.54, 0.25, 0.13, -0.28, -0.74, 0.97, -1.01, -0.18, -1.03, -0.02, -0.81, 0.67, -2.23, -0.05, 1.0, -0.63, -0.88, 1.13, 0.43, -1.05, -1.72, -1.16, -0.08, -1.22, -2.13, -0.43, -0.4, -0.26, -1.21, -0.58, -0.19, -0.5, 0.19, -1.5, -1.11, 1.52, 0.03, -0.8, -0.75, -0.84, -0.68, -0.8, -0.2, -1.08, 1.44, 0.15, 0.84, -0.91, -1.04, -0.25, 0.04, -1.04], "report": "Means over 128 cells, each ± its standard error. Of its oxygens, 48% also bind Si and 59% Hf. Its depths have a standard deviation of 2.2 Å.\nTa: effective coordination number 4.8, with Ta–O bonds of 1.93 Å. Of its oxygens, 26% also bind Si and 62% Hf. Its depths have a standard deviation of 1.4 Å.\nAgainst the stack with no layer, Si–O–Si bridges change by −2.4 ± 0.2 a cell, and oxygens on just one Si by +5.0 ± 0.3. Against the blank, whose HfO₂ itself opens about two bridges, they change by −0.4 ± 0.2 and +0.9 ± 0.4.\nThickness added to the stack with no layer: +1.93 ± 0.02 Å. The melt was held 1.94 Å taller, by an assumed 26.8 Å³ for each added cation with its oxygen, so this thickness mostly repeats an input.\nGap of the whole slab: 4.89 ± 0.06 eV, against 5.09 in the blank. It is r²SCAN's mean of 3.75 eV, plus the 1.13 eV that HSE06 adds in 4 of the cells.\nIn r²SCAN the highest filled state lies 95% on O, with 29% in the two unmelted outer layers. In r²SCAN the lowest empty state lies 41% on O, 28% on Ta, 26% on Hf, with 33% in the two unmelted outer layers. A state's shares are as our DFT code divides it among the atoms, and another division would give other shares.\nEnergy to take in a cation from MgO (space group 225, relaxed in r²SCAN in VASP) and Ta₂O₅ (space group 15, relaxed in r²SCAN in VASP): +0.07 ± 0.03 eV. It includes what the fast quench leaves in the glass.\nr²SCAN's root mean square force on the melted atoms was 0.19 eV/Å before it relaxed them. The largest force left in a cell has a median of 0.10 eV/Å, and is at most 1.72.", "run_times": ["melt and quench of 2 cells with the learned potential PET-MAD, 64 runs (163 atoms): 2,509 to 5,820 s each on 4 vCPUs (AMD EPYC, Intel Xeon).", "r²SCAN relaxation in our DFT code, 128 runs (163 atoms): 96 to 949 s each on 16 vCPUs (AMD EPYC, Intel Xeon).", "HSE06 single point in our DFT code, 4 runs (163 atoms): 372 to 1,101 s each on 16 vCPUs (AMD EPYC, Intel Xeon)."]}